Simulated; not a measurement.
{"formula": "K4CaCe3S8", "space_group": "R-3m", "property": "electric field gradients and quadrupole couplings", "method": {"name": "r²SCAN+rVV10", "program": "dft", "known_error": "These runs use the DFT code's usual PAW data, as the ground state did."}, "notes": ["The gradients are for atoms at rest. Vzz is the tensor's principal value of largest size. A coupling is the size of eQVzz/h, for the isotope's tabulated quadrupole moment Q (Stone, IAEA, INDC(NDS)-0833, 2021). A site's number counts its element's sites in the structure's order.", "Spin–orbit coupling is left out, which can move the gradients at and beside Ce. In our tests it moved some heavy elements' by next to nothing, and Bi's in Bi₂Se₃ by over half.", "The gradients are those of the magnetic state, whose order, uneven filling of the orbitals or slight distortion can give a site a gradient or an asymmetry that the structure's symmetry forbids. Where it makes a site's atoms differ, the largest is given. An NQR line leaves out the hyperfine field of that order, which would split it.", "The remaining notes are on the crystal's structure and ground state.", "r²SCAN leaves the 4f electron of trivalent Ce at the Fermi level, which can make an insulator a metal. A partly filled 4f shell has several states in r²SCAN, and a calculation can end in one that is up to 0.1 eV per atom above the lowest.", "r²SCAN+rVV10 can give a metal moments that are too large, or that the real one lacks, and can choose the wrong order."], "caution": "Some of these results are doubtful; see the notes after them.", "values": {"sites": {"K1": {"Vzz_1e21_V_per_m2": -1.62, "asymmetry": 0.0, "Vzz_axis": "along c", "isotope": "39K", "quadrupole_coupling_size_MHz": 2.36, "highest_NQR_line_MHz": 1.18}, "K2": {"Vzz_1e21_V_per_m2": -1.4, "asymmetry": 0.19, "Vzz_axis": "along c", "isotope": "39K", "quadrupole_coupling_size_MHz": 2.04, "highest_NQR_line_MHz": 1.03}, "Ca": {"Vzz_1e21_V_per_m2": 0.98, "asymmetry": 0.0, "isotope": "43Ca", "quadrupole_coupling_size_MHz": 0.968, "highest_NQR_line_MHz": 0.207}, "Ce": {"Vzz_1e21_V_per_m2": null}, "S1": {"Vzz_1e21_V_per_m2": 0.14, "asymmetry": 0.0, "isotope": "33S", "quadrupole_coupling_size_MHz": 0.233, "highest_NQR_line_MHz": 0.117}, "S2": {"Vzz_1e21_V_per_m2": 0.38, "asymmetry": 0.6, "isotope": "33S", "quadrupole_coupling_size_MHz": 0.641, "highest_NQR_line_MHz": 0.339}}}, "structure": {"cell": {"a": 8.315, "c": 21.725}, "sites": [["K", "3a", 0, 0, 0], ["K", "9e", 0.5, 0, 0], ["Ca", "3b", 0, 0, 0.5], ["Ce", "9d", 0.5, 0, 0.5], ["S", "6c", 0, 0, 0.2365], ["S", "18h", 0.1637, 0.8363, 0.0978]], "relaxed_in": "r²SCAN+rVV10", "starting_structure": "a calculated one from the Alexandria database"}, "ground_state": {"method": "r²SCAN+rVV10", "program": "dft", "energy_above_hull_meV_per_atom": 0, "magnetic_order": "ferromagnetic", "kind_of_order_is_decided_in_this_method": false}, "notes_on_the_results": {"notes": ["In 10²¹ V/m², Vzz comes out as +6.25 (asymmetry 0.12) at Ce. That isn't given as a value, since the f shell may be partly filled, and this calculation can't be relied on for which of its orbitals are filled.", "At Ca, S1 and S2, a coarser mesh of k-points may change the gradient by up to a quarter, or by 0.04 × 10²¹ V/m² where it is small.", "The remaining notes are on the crystal's structure and ground state.", "The magnetic order is undecided, since the lowest states are too close to rank with confidence.", "The ground state's Fermi level lies less than 0.1 eV above a gap of about 1.3 eV, with 2 electrons between them for every 16 atoms, and less than 0.1 eV below a gap of about 0.7 eV, with 1 hole between them for every 16 atoms."]}, "run_times": {"this_property": ["r²SCAN+rVV10 single point with electric field gradients (16 atoms, 448 k-points, spin-polarised): 7.8 min on 4 vCPUs (Intel Xeon).", "r²SCAN+rVV10 single point with electric field gradients on a coarser k-mesh as a check (16 atoms, 6×6×6 k-mesh, spin-polarised): 2.3 min on 4 vCPUs (Intel Xeon).", "Together these used 40 vCPU-minutes."]}}